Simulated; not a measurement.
{"material": "amorphous Ca₂Nb₂O₇ on Si", "family": "amorphous insulators on silicon, germanium and other cubic channels", "design": {"channel": "Si", "host": "Ca", "guest": "Nb", "share": 0.5, "nitrogen": 0}, "what": "one periodic stack of amorphous Ca₂Nb₂O₇ and Si(001), with two interfaces", "formula": "Ca20Nb20O86Si88", "method": "A stack is periodic, with two abrupt interfaces on Si(001), and has no native oxide, interlayer, hydrogen or fixed charge. The insulator has just enough extra anions to take the electrons of the faces' cut bonds. The insulator was melted and quenched between the faces by the learned potential PET-MAD, with every mass set to 25 u, under restraints that keep the channel whole, its back bonds free of anions, the anions apart and the film unpolarised. Then r²SCAN relaxed it for up to about eight steps at one k-point, with the channel's inner planes held, and lined up the two sides by the potentials at their atoms. The insulator's edges are medians over 6 cells of the glass alone, which PET-MAD quenched and r²SCAN relaxed. They are from PBE0 with 1/ε∞ of exact exchange, in one snapshot of PET-MAD's zero-point and 300 K vibrations. The channel's edges are HSE06's at r²SCAN's lattice, with the valence edge raised as spin–orbit coupling raises r²SCAN's. The code is our DFT code, but for the channel's lattice and spin–orbit shift and the glass's ε∞, which are VASP's.", "check_against_measurements": {"summary": "This method failed its check, against internal photoemission from one group on 12 channels and photoemission from seven groups on silicon. Between channels, a change in the insulator's conduction edge over the channel's valence edge was 0.68 eV off (root mean square), where 0.5 was allowed and predicting no change gives 0.70. A change of insulator was 0.69 eV off for electrons, against 0.64, and 0.87 for holes, against 0.92. Without silica, both were about twice as far off as predicting no change. Against internal photoemission, the conduction edges of insulators other than silica lay 0.5 eV too low on silicon, on average, and 0.5 eV too high on germanium. Barriers for holes were 0.7 eV too high on average, and Al₂O₃'s and HfO₂'s on silicon 0.9 to 2.3 eV too high. Nine of the alloy channels weren't compared, SiGe among them. The channel's gap, which the barrier for electrons subtracts, is unchecked, as are the density, the permittivity and the bonds.", "properties": {}}, "caveats": ["The potential feels no long-range field, and it sets where the ions near the interface end up, and so the interface's dipole. Melting eight pairs again in r²SCAN moved their mean barriers by up to 0.7 eV, and the standard errors leave that out.", "A stack has a gap if r²SCAN gives it over 0.3 eV at its one k-point. The others are averaged in, and the mean is unsound if they are the majority.", "By our own rule, a cell is partly crystallised if its cations' strongest Bragg peak is over half a perfect crystal's. Glassy ones have 0.15 to 0.4 of it, and some lie between.", "The hybrid's gaps of these glasses can miss those of real films by about 2 eV either way. Silica's is 9.9 eV against a measured 8.9 (Afanas'ev and Stesmans, 2000)."], "this_stack": {"electron_barrier_ev": 1.091, "hole_barrier_ev": 3.794, "r2scan_gap_at_one_k_point_ev": 0.891}, "mean_of_all_stacks": {"electron_barrier_ev": 1.022, "hole_barrier_ev": 3.863, "percent_with_a_gap": 80.0}, "partly_crystallised": false, "strongest_bragg_peak_of_the_cations": 0.242, "mean_atom_of_the_channel_faces": {"bonds_to_insulator_anions": 2.0, "bonds_to_insulator_cations": 0.0, "bonds_along_the_face": 0.0, "share_with_under_four_bonds": 0.0}, "largest_force_left_ev_angstrom": 0.283, "quench_ps": 13.8, "structure_from_learned_potential": {"lattice_angstrom": [[10.88, 0.0, 0.0], [0.0, 10.88, 0.0], [0.0, 0.0, 35.41]], "sites_fractional": [["Si", 0.9756, 0.9725, 0.3892], ["Si", 0.2697, 0.2699, 0.3875], ["Si", 0.0116, 0.5291, 0.3829], ["Si", 0.223, 0.7269, 0.3848], ["Si", 0.5174, 0.0233, 0.3893], ["Si", 0.7196, 0.2328, 0.3837], ["Si", 0.4818, 0.4697, 0.3866], ["Si", 0.7751, 0.7615, 0.3831], ["Si", 0.1236, 0.375, 0.3489], ["Si", 0.3756, 0.1264, 0.348], ["Si", 0.1191, 0.8733, 0.347], ["Si", 0.3735, 0.6205, 0.3489], ["Si", 0.6182, 0.3717, 0.3439], ["Si", 0.8728, 0.1211, 0.3497], ["Si", 0.6225, 0.8757, 0.3498], ["Si", 0.8781, 0.6299, 0.3415], ["Si", 0.9983, 0.2481, 0.3099], ["Si", 0.249, 0.9999, 0.3093], ["Si", 0.003, 0.754, 0.3052], ["Si", 0.249, 0.4979, 0.3085], ["Si", 0.4953, 0.2463, 0.3064], ["Si", 0.748, 0.9988, 0.309], ["Si", 0.499, 0.749, 0.3099], ["Si", 0.7482, 0.499, 0.3071], ["Si", 0.125, 0.125, 0.2688], ["Si", 0.375, 0.375, 0.2688], ["Si", 0.125, 0.625, 0.2688], ["Si", 0.375, 0.875, 0.2688], ["Si", 0.625, 0.125, 0.2688], ["Si", 0.875, 0.375, 0.2688], ["Si", 0.625, 0.625, 0.2688], ["Si", 0.875, 0.875, 0.2688], ["Si", 0.0, 0.0, 0.2304], ["Si", 0.25, 0.25, 0.2304], ["Si", 0.0, 0.5, 0.2304], ["Si", 0.25, 0.75, 0.2304], ["Si", 0.5, 0.0, 0.2304], ["Si", 0.75, 0.25, 0.2304], ["Si", 0.5, 0.5, 0.2304], ["Si", 0.75, 0.75, 0.2304], ["Si", 0.125, 0.375, 0.192], ["Si", 0.375, 0.125, 0.192], ["Si", 0.125, 0.875, 0.192], ["Si", 0.375, 0.625, 0.192], ["Si", 0.625, 0.375, 0.192], ["Si", 0.875, 0.125, 0.192], ["Si", 0.625, 0.875, 0.192], ["Si", 0.875, 0.625, 0.192], ["Si", 0.0, 0.25, 0.1536], ["Si", 0.25, 0.0, 0.1536], ["Si", 0.0, 0.75, 0.1536], ["Si", 0.25, 0.5, 0.1536], ["Si", 0.5, 0.25, 0.1536], ["Si", 0.75, 0.0, 0.1536], ["Si", 0.5, 0.75, 0.1536], ["Si", 0.75, 0.5, 0.1536], ["Si", 0.125, 0.125, 0.1152], ["Si", 0.375, 0.375, 0.1152], ["Si", 0.125, 0.625, 0.1152], ["Si", 0.375, 0.875, 0.1152], ["Si", 0.625, 0.125, 0.1152], ["Si", 0.875, 0.375, 0.1152], ["Si", 0.625, 0.625, 0.1152], ["Si", 0.875, 0.875, 0.1152], ["Si", 0.9967, 0.0061, 0.076], ["Si", 0.2475, 0.2509, 0.0776], ["Si", 0.0008, 0.5031, 0.0782], ["Si", 0.247, 0.7501, 0.0759], ["Si", 0.4997, 0.0026, 0.0779], ["Si", 0.7456, 0.2519, 0.0743], ["Si", 0.5039, 0.4985, 0.0748], ["Si", 0.7487, 0.749, 0.0779], ["Si", 0.1254, 0.3808, 0.0403], ["Si", 0.3756, 0.129, 0.0401], ["Si", 0.1202, 0.88, 0.0379], ["Si", 0.3748, 0.6241, 0.0376], ["Si", 0.6251, 0.3759, 0.032], ["Si", 0.8735, 0.1299, 0.0352], ["Si", 0.6236, 0.8748, 0.0409], ["Si", 0.8762, 0.6264, 0.0404], ["Si", 0.9886, 0.2799, 0.9999], ["Si", 0.2683, 0.9885, 0.002], ["Si", 0.9764, 0.7701, 0.0011], ["Si", 0.2664, 0.4821, 0.9998], ["Si", 0.4719, 0.2627, 0.9962], ["Si", 0.7602, 0.9781, 0.0007], ["Si", 0.4806, 0.7716, 0.0019], ["Si", 0.7806, 0.4906, 0.9978], ["Nb", 0.0659, 0.0642, 0.5331], ["O", 0.251, 0.7591, 0.5773], ["Nb", 0.5538, 0.9038, 0.8475], ["O", 0.1747, 0.6025, 0.8055], ["O", 0.3098, 0.3667, 0.5368], ["O", 0.7678, 0.6335, 0.5557], ["Nb", 0.5271, 0.9706, 0.7528], ["Nb", 0.4366, 0.3206, 0.7464], ["O", 0.2902, 0.4448, 0.8631], ["O", 0.3883, 0.9506, 0.8787], ["O", 0.1672, 0.8402, 0.7571], ["O", 0.3043, 0.5387, 0.6193], ["O", 0.5183, 0.4699, 0.7447], ["O", 0.0739, 0.889, 0.5368], ["O", 0.9332, 0.8669, 0.8308], ["Ca", 0.4745, 0.9909, 0.9412], ["O", 0.5032, 0.6201, 0.6779], ["O", 0.2815, 0.7907, 0.4209], ["Nb", 0.7474, 0.4953, 0.4328], ["O", 0.7638, 0.5696, 0.9601], ["O", 0.1373, 0.8952, 0.8977], ["Nb", 0.5955, 0.4534, 0.6818], ["O", 0.0833, 0.1266, 0.8796], ["O", 0.8635, 0.6911, 0.8922], ["O", 0.0708, 0.3889, 0.8964], ["O", 0.0191, 0.071, 0.7648], ["O", 0.5165, 0.7089, 0.5902], ["Ca", 0.9077, 0.528, 0.5245], ["Nb", 0.4166, 0.737, 0.7043], ["Nb", 0.1689, 0.0007, 0.7741], ["O", 0.9946, 0.5604, 0.6891], ["Ca", 0.0959, 0.2233, 0.72], ["O", 0.6913, 0.0103, 0.9621], ["O", 0.5735, 0.7493, 0.8291], ["Nb", 0.1339, 0.5166, 0.848], ["Nb", 0.2938, 0.2821, 0.8359], ["O", 0.5519, 0.466, 0.5475], ["O", 0.0359, 0.0259, 0.4267], ["Nb", 0.6044, 0.6264, 0.549], ["O", 0.0688, 0.3945, 0.4954], ["O", 0.2958, 0.6, 0.5146], ["O", 0.7528, 0.4922, 0.4823], ["Ca", 0.2366, 0.307, 0.9319], ["Nb", 0.3604, 0.6959, 0.6125], ["O", 0.2899, 0.6579, 0.7261], ["O", 0.8939, 0.2396, 0.8203], ["O", 0.4945, 0.3112, 0.6916], ["O", 0.934, 0.1294, 0.5116], ["O", 0.5011, 0.143, 0.7447], ["O", 0.9219, 0.4941, 0.4189], ["O", 0.8919, 0.3901, 0.9858], ["Ca", 0.84, 0.0266, 0.7967], ["O", 0.6063, 0.8975, 0.8984], ["O", 0.167, 0.0837, 0.6679], ["O", 0.7595, 0.3783, 0.6836], ["O", 0.9015, 0.5617, 0.7642], ["Nb", 0.8624, 0.4866, 0.7127], ["O", 0.0895, 0.3183, 0.6549], ["Ca", 0.0903, 0.6528, 0.7454], ["O", 0.7186, 0.434, 0.7989], ["Nb", 0.877, 0.4044, 0.7952], ["Nb", 0.1755, 0.4676, 0.5284], ["O", 0.3701, 0.8763, 0.9925], ["O", 0.5558, 0.4973, 0.427], ["O", 0.6769, 0.0169, 0.8378], ["O", 0.0325, 0.7188, 0.962], ["O", 0.0905, 0.1356, 0.5829], ["Ca", 0.9541, 0.5412, 0.9283], ["O", 0.2171, 0.2086, 0.4249], ["O", 0.9209, 0.3421, 0.7439], ["O", 0.1186, 0.6236, 0.3978], ["O", 0.5284, 0.7465, 0.9602], ["O", 0.4581, 0.9258, 0.7037], ["O", 0.7173, 0.5813, 0.7129], ["O", 0.86, 0.2338, 0.8997], ["O", 0.2068, 0.8981, 0.8258], ["O", 0.4451, 0.947, 0.8002], ["O", 0.5789, 0.4477, 0.6321], ["O", 0.1323, 0.3368, 0.8234], ["O", 0.234, 0.1177, 0.8177], ["Ca", 0.4508, 0.4711, 0.4917], ["O", 0.4918, 0.1927, 0.9574], ["Ca", 0.7374, 0.0657, 0.9001], ["O", 0.5, 0.7637, 0.7519], ["O", 0.4591, 0.9755, 0.4283], ["Ca", 0.0407, 0.0382, 0.9393], ["Ca", 0.646, 0.6214, 0.7741], ["O", 0.7308, 0.6695, 0.4176], ["Nb", 0.2324, 0.0085, 0.8646], ["O", 0.3736, 0.3746, 0.4008], ["Ca", 0.037, 0.2187, 0.4583], ["Ca", 0.3789, 0.1088, 0.6842], ["Nb", 0.1925, 0.7597, 0.5248], ["Ca", 0.4277, 0.3762, 0.5929], ["O", 0.8664, 0.8709, 0.9888], ["O", 0.3314, 0.7895, 0.655], ["O", 0.07, 0.6468, 0.5127], ["O", 0.1778, 0.1076, 0.4982], ["Nb", 0.9844, 0.2655, 0.868], ["O", 0.2574, 0.0819, 0.7388], ["O", 0.3606, 0.3664, 0.9879], ["O", 0.3178, 0.1908, 0.8805], ["O", 0.3308, 0.2193, 0.6251], ["O", 0.2414, 0.0348, 0.9596], ["O", 0.7538, 0.3189, 0.4205], ["Nb", 0.1643, 0.1902, 0.629], ["Ca", 0.2172, 0.7184, 0.9337], ["Ca", 0.7199, 0.763, 0.9348], ["O", 0.9536, 0.4733, 0.8402], ["O", 0.5502, 0.6733, 0.5018], ["Ca", 0.098, 0.5073, 0.6338], ["O", 0.2883, 0.8517, 0.4936], ["O", 0.1047, 0.6487, 0.8829], ["Nb", 0.9698, 0.8141, 0.8775], ["O", 0.4238, 0.304, 0.8028], ["O", 0.0649, 0.2287, 0.9646], ["O", 0.2769, 0.3354, 0.7347], ["O", 0.8721, 0.8649, 0.3992], ["O", 0.214, 0.5229, 0.959], ["Ca", 0.2436, 0.0002, 0.4437], ["O", 0.6227, 0.1285, 0.3987], ["Ca", 0.45, 0.7901, 0.4567], ["O", 0.0772, 0.4785, 0.5715], ["O", 0.6894, 0.9532, 0.7578], ["O", 0.8918, 0.9326, 0.9075], ["Ca", 0.3287, 0.7496, 0.7929]]}, "structure_after_r2scan": {"lattice_angstrom": [[10.88, 0.0, 0.0], [0.0, 10.88, 0.0], [0.0, 0.0, 35.41]], "sites_fractional": [["Si", 0.9788, 0.9742, 0.3884], ["Si", 0.2697, 0.2681, 0.3862], ["Si", 0.0111, 0.5345, 0.385], ["Si", 0.2264, 0.7276, 0.383], ["Si", 0.521, 0.0276, 0.3868], ["Si", 0.7205, 0.2358, 0.3796], ["Si", 0.4786, 0.4696, 0.3829], ["Si", 0.7759, 0.7671, 0.3816], ["Si", 0.1196, 0.3761, 0.3503], ["Si", 0.3747, 0.1263, 0.3469], ["Si", 0.1198, 0.8741, 0.3465], ["Si", 0.373, 0.621, 0.3469], ["Si", 0.6168, 0.3725, 0.3411], ["Si", 0.876, 0.1222, 0.349], ["Si", 0.6233, 0.878, 0.3485], ["Si", 0.8789, 0.6306, 0.342], ["Si", 0.9993, 0.2496, 0.3095], ["Si", 0.2489, 0.9993, 0.3085], ["Si", 0.0036, 0.7539, 0.3051], ["Si", 0.2464, 0.4962, 0.3084], ["Si", 0.4935, 0.2448, 0.3051], ["Si", 0.7501, 0.0002, 0.3084], ["Si", 0.4999, 0.7497, 0.3089], ["Si", 0.7498, 0.5006, 0.3066], ["Si", 0.125, 0.125, 0.2688], ["Si", 0.375, 0.375, 0.2688], ["Si", 0.125, 0.625, 0.2688], ["Si", 0.375, 0.875, 0.2688], ["Si", 0.625, 0.125, 0.2688], ["Si", 0.875, 0.375, 0.2688], ["Si", 0.625, 0.625, 0.2688], ["Si", 0.875, 0.875, 0.2688], ["Si", 0.0, 0.0, 0.2304], ["Si", 0.25, 0.25, 0.2304], ["Si", 0.0, 0.5, 0.2304], ["Si", 0.25, 0.75, 0.2304], ["Si", 0.5, 0.0, 0.2304], ["Si", 0.75, 0.25, 0.2304], ["Si", 0.5, 0.5, 0.2304], ["Si", 0.75, 0.75, 0.2304], ["Si", 0.125, 0.375, 0.192], ["Si", 0.375, 0.125, 0.192], ["Si", 0.125, 0.875, 0.192], ["Si", 0.375, 0.625, 0.192], ["Si", 0.625, 0.375, 0.192], ["Si", 0.875, 0.125, 0.192], ["Si", 0.625, 0.875, 0.192], ["Si", 0.875, 0.625, 0.192], ["Si", 0.0, 0.25, 0.1536], ["Si", 0.25, 0.0, 0.1536], ["Si", 0.0, 0.75, 0.1536], ["Si", 0.25, 0.5, 0.1536], ["Si", 0.5, 0.25, 0.1536], ["Si", 0.75, 0.0, 0.1536], ["Si", 0.5, 0.75, 0.1536], ["Si", 0.75, 0.5, 0.1536], ["Si", 0.125, 0.125, 0.1152], ["Si", 0.375, 0.375, 0.1152], ["Si", 0.125, 0.625, 0.1152], ["Si", 0.375, 0.875, 0.1152], ["Si", 0.625, 0.125, 0.1152], ["Si", 0.875, 0.375, 0.1152], ["Si", 0.625, 0.625, 0.1152], ["Si", 0.875, 0.875, 0.1152], ["Si", 0.9986, 0.004, 0.0764], ["Si", 0.2498, 0.2479, 0.0779], ["Si", 0.0022, 0.5013, 0.0779], ["Si", 0.2489, 0.7493, 0.0756], ["Si", 0.5021, 0.0003, 0.0778], ["Si", 0.7455, 0.2514, 0.0746], ["Si", 0.5048, 0.4973, 0.0745], ["Si", 0.7506, 0.7473, 0.0772], ["Si", 0.1253, 0.3739, 0.0407], ["Si", 0.3778, 0.1259, 0.0402], ["Si", 0.123, 0.8803, 0.0374], ["Si", 0.3741, 0.621, 0.0369], ["Si", 0.6268, 0.3743, 0.0313], ["Si", 0.8727, 0.1259, 0.0366], ["Si", 0.6244, 0.8731, 0.0399], ["Si", 0.879, 0.6242, 0.0392], ["Si", 0.99, 0.2683, 0.0009], ["Si", 0.2743, 0.986, 0.001], ["Si", 0.9797, 0.7706, 0.0004], ["Si", 0.2616, 0.4767, 0.0003], ["Si", 0.4709, 0.2614, 0.9966], ["Si", 0.7632, 0.9781, 0.0004], ["Si", 0.4832, 0.7669, 0.0012], ["Si", 0.7871, 0.4834, 0.9974], ["Nb", 0.0908, 0.0521, 0.5353], ["O", 0.2969, 0.7886, 0.5758], ["Nb", 0.5685, 0.8901, 0.8496], ["O", 0.2048, 0.5794, 0.8068], ["O", 0.3412, 0.3653, 0.5325], ["O", 0.811, 0.6409, 0.5397], ["Nb", 0.5448, 0.9476, 0.7547], ["Nb", 0.4658, 0.2958, 0.747], ["O", 0.3171, 0.4257, 0.8624], ["O", 0.4053, 0.9325, 0.8788], ["O", 0.2268, 0.8123, 0.758], ["O", 0.3657, 0.5549, 0.6147], ["O", 0.5407, 0.4479, 0.7459], ["O", 0.0995, 0.8774, 0.5355], ["O", 0.9496, 0.8373, 0.8306], ["Ca", 0.4924, 0.9841, 0.9426], ["O", 0.5425, 0.6045, 0.6847], ["O", 0.2929, 0.7908, 0.418], ["Nb", 0.7389, 0.5005, 0.4294], ["O", 0.7758, 0.5574, 0.9583], ["O", 0.1523, 0.8789, 0.8994], ["Nb", 0.6297, 0.4331, 0.684], ["O", 0.0991, 0.11, 0.8818], ["O", 0.8834, 0.6703, 0.893], ["O", 0.0986, 0.3706, 0.8968], ["O", 0.0486, 0.0262, 0.7637], ["O", 0.5722, 0.7225, 0.5822], ["Ca", 0.9348, 0.54, 0.5003], ["Nb", 0.4329, 0.7171, 0.7018], ["Nb", 0.2036, 0.9734, 0.7753], ["O", 0.0245, 0.5498, 0.69], ["Ca", 0.1273, 0.1969, 0.7198], ["O", 0.7007, 0.0189, 0.9611], ["O", 0.575, 0.7325, 0.8316], ["Nb", 0.1591, 0.4973, 0.85], ["Nb", 0.3161, 0.2628, 0.8373], ["O", 0.5863, 0.4744, 0.5458], ["O", 0.0433, 0.0251, 0.4258], ["Nb", 0.6464, 0.6318, 0.5402], ["O", 0.0828, 0.387, 0.5027], ["O", 0.3297, 0.6, 0.5242], ["O", 0.738, 0.4874, 0.4788], ["Ca", 0.2526, 0.2529, 0.9376], ["Nb", 0.4159, 0.7107, 0.6049], ["O", 0.2876, 0.6318, 0.7016], ["O", 0.9246, 0.2158, 0.8191], ["O", 0.5357, 0.2858, 0.6937], ["O", 0.9564, 0.1122, 0.514], ["O", 0.5345, 0.1199, 0.7458], ["O", 0.9243, 0.5109, 0.4234], ["O", 0.898, 0.3813, 0.9857], ["Ca", 0.8629, 0.9974, 0.797], ["O", 0.6251, 0.8871, 0.8994], ["O", 0.2057, 0.0788, 0.6664], ["O", 0.7945, 0.3636, 0.6824], ["O", 0.952, 0.5321, 0.7646], ["Nb", 0.8994, 0.4661, 0.7133], ["O", 0.1243, 0.3133, 0.659], ["Ca", 0.1306, 0.6337, 0.7451], ["O", 0.7511, 0.4142, 0.795], ["Nb", 0.9092, 0.3799, 0.7941], ["Nb", 0.1994, 0.4626, 0.5345], ["O", 0.3703, 0.8697, 0.9892], ["O", 0.5519, 0.5035, 0.4231], ["O", 0.6917, 0.0011, 0.8372], ["O", 0.0379, 0.7277, 0.9602], ["O", 0.1215, 0.1296, 0.584], ["Ca", 0.983, 0.5254, 0.9334], ["O", 0.2245, 0.2045, 0.4243], ["O", 0.9526, 0.3149, 0.7426], ["O", 0.1213, 0.6277, 0.3983], ["O", 0.5368, 0.7423, 0.9598], ["O", 0.4829, 0.9058, 0.706], ["O", 0.7529, 0.5569, 0.7177], ["O", 0.8726, 0.2282, 0.8974], ["O", 0.2192, 0.8788, 0.8283], ["O", 0.4586, 0.9304, 0.8017], ["O", 0.6052, 0.4343, 0.6348], ["O", 0.1588, 0.3176, 0.8226], ["O", 0.2513, 0.0965, 0.8189], ["Ca", 0.47, 0.4741, 0.4925], ["O", 0.4807, 0.1895, 0.9571], ["Ca", 0.7549, 0.0567, 0.8995], ["O", 0.4924, 0.7315, 0.7533], ["O", 0.4659, 0.9779, 0.426], ["Ca", 0.0447, 0.0135, 0.943], ["Ca", 0.6545, 0.6008, 0.7739], ["O", 0.7256, 0.6778, 0.4161], ["Nb", 0.2459, 0.9925, 0.867], ["O", 0.3731, 0.3742, 0.3979], ["Ca", 0.0582, 0.2099, 0.4626], ["Ca", 0.4108, 0.0907, 0.6836], ["Nb", 0.2285, 0.7551, 0.5256], ["Ca", 0.4608, 0.3801, 0.5893], ["O", 0.8696, 0.8716, 0.9871], ["O", 0.4062, 0.7942, 0.6496], ["O", 0.1076, 0.6295, 0.5174], ["O", 0.198, 0.0962, 0.4987], ["Nb", 0.0046, 0.2523, 0.8687], ["O", 0.289, 0.0601, 0.7402], ["O", 0.359, 0.3652, 0.987], ["O", 0.3358, 0.1675, 0.8814], ["O", 0.36, 0.2277, 0.6241], ["O", 0.2489, 0.0385, 0.9585], ["O", 0.7558, 0.3298, 0.4147], ["Nb", 0.1958, 0.1931, 0.629], ["Ca", 0.232, 0.7132, 0.9381], ["Ca", 0.7328, 0.7448, 0.935], ["O", 0.9802, 0.4472, 0.8405], ["O", 0.5698, 0.6753, 0.4958], ["Ca", 0.177, 0.51, 0.6463], ["O", 0.3138, 0.8384, 0.4904], ["O", 0.1276, 0.6322, 0.8831], ["Nb", 0.9866, 0.7935, 0.8784], ["O", 0.4439, 0.2781, 0.8028], ["O", 0.0603, 0.2091, 0.9653], ["O", 0.3097, 0.309, 0.7313], ["O", 0.8732, 0.8683, 0.3986], ["O", 0.2001, 0.523, 0.9612], ["Ca", 0.2547, 0.9937, 0.442], ["O", 0.6251, 0.1336, 0.3966], ["Ca", 0.4735, 0.7867, 0.449], ["O", 0.1492, 0.4564, 0.5833], ["O", 0.705, 0.9133, 0.7602], ["O", 0.9049, 0.9182, 0.9051], ["Ca", 0.3585, 0.7334, 0.8039]]}, "definitions": "The barrier for holes is the channel's valence edge less the insulator's, and that for electrons is the insulator's conduction edge less the channel's. By our own rule, the glass's valence edge passes over one filled level for every 20 anions, which in oxides usually puts it 0.2 to 0.7 eV under the highest, and with nitrogen can put it further. Its conduction edge passes over up to as many empty levels that are spread over fewer than ten atoms.", "run_times": ["r²SCAN and HSE06 on the channel's crystal in our DFT code (8 atoms): 26 s on 16 vCPUs (Intel Xeon).", "melt, quench and vibrations of the glass with PET-MAD, 6 runs (99 atoms): 1,328 to 2,521 s each on 4 vCPUs (AMD EPYC, Intel Xeon).", "r²SCAN relaxation of the glass in our DFT code, 6 runs (99 atoms): 115 to 807 s each on 16 vCPUs (AMD EPYC, Intel Xeon).", "levels of the glass in our DFT code, once with HSE06 and twice with dielectric-dependent PBE0, 6 runs (99 atoms): 326 to 483 s each on 16 vCPUs (AMD EPYC, Intel Xeon).", "melt and quench of the insulator on the channel with PET-MAD, 10 runs (214 atoms): 561 to 1,472 s each on 16 vCPUs (AMD EPYC, Intel Xeon).", "r²SCAN relaxation of the stack in our DFT code, 10 runs (214 atoms): 113 to 290 s each on 16 vCPUs (AMD EPYC, Intel Xeon)."]}